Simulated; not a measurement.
{"title": "The residual resistivity of CuAl2 (θ phase) with Ar on sites of Al, 2.9 for each 100 of all its sites, which is 4% of its Al sites", "composition, at.%": {"Cu": 33.3, "Al": 63.8, "Ar": 2.9}, "the perfect crystal": "CuAl2 (θ phase), I4/mcm (140)", "series": ["The residual resistivity of CuAl2 (θ phase) with Ar on sites of Al", "The residual resistivity of CuAl2 (θ phase) with defects, about 3 for each 100 of all the crystal's sites", "The residual resistivity of aluminides with Ar on sites of Al, about 3 for each 100 of all the crystal's sites"], "method": "The Kubo–Greenwood formula, summed by our own script on the levels and velocities of plane-wave PAW DFT in VASP 6.6.1, in r²SCAN, PBEsol and LDA, all on structures that PBEsol relaxed at 400 eV on 2×2×2 k-points. Each method has one self-consistent run on each cell, on 8 other inequivalent k-points, at 400 eV, with a Gaussian smearing of 0.1 eV and the PBE PAW datasets Al, Ar and Cu. The runs have no spin, and no moments were tried. A periodic cell conducts perfectly by itself, so each one's conductivity, as a mean over directions, was summed with an added scattering rate η of 0.1 to 0.5 eV (a Lorentzian's half width), and fitted to 1/(ρ + aη) + cη. The result is the cells' mean ρ, and the extrapolation is our own. The atoms are at rest, so it leaves out phonons, as well as grain boundaries, surfaces, spin–orbit coupling and localisation beyond the cell.", "structures found by": "Three supercells of different shapes each had 70 Cu and 140 Al sites. In each, 6 random Al atoms were replaced by Ar. Each cell was shaken and relaxed on the learned potential PET-MAD, and PBEsol then relaxed its atoms and its cell. The disorder is frozen in, and wasn't annealed. We didn't calculate whether the crystal would hold so much, or would hold it in this form, so a real film may instead have other defects, clusters or a second phase.", "our tests": "We compared about 680 of our results with about 3 defects for each 100 sites, in PBEsol, with the dilute limit by another method and program, which they needn't match exactly. In hosts with ample carriers, about 530 defects with no spin gave a median of 0.99 times that limit, with four fifths between 0.78 and 1.22 times, and all between 0.3 and 2.5. Another 70 weak scatterers, whose limit is under 5 µΩ·cm, gave 0.8 to 2.3 times, and 34 that were run with spin 0.2 to 1.9. In semimetals and other hosts with few carriers, 46 gave 0.1 to 3.3 times. That leaves out the cases that we call unresolved and ten whose guests lay in another place, and no larger amount was compared. The functionals share these errors, so their spread is no bound on them.", "lab check": "This method narrowly passed its lab check on crystals. r²SCAN (or PBEsol, for three with moments) was off by a factor of 1.32 on average, where our limit for passing is 1.35, against the measured residual resistivities of 21 crystals with 2 to 26% of vacancies or solutes. It gave 0.6 to 1.3 times the measured value, but 3.5 times for one nitride whose perfect crystal is unstable. It put in the right order all ten pairs that differ only in amount, and whose measured values differ by over 20%. None had interstitials or exchanged atoms, and none was of NiAl, TiN, Ru, Mo, Rh or Ir.", "doubts": ["Some of these results are doubtful; see the notes after them."], "results": {"r²SCAN": {"the residual resistivity, in µΩ·cm": 29.9, "the same from each cell alone, µΩ·cm": [32.8, 25.0, 31.9], "the same from η of 0.2 to 0.6 eV, µΩ·cm": 30.8, "the same for the perfect crystal, which should give zero, µΩ·cm": 0.8, "states at the Fermi level, per eV and atom": 0.31, "the perfect crystal's states there": 0.29}, "PBEsol": {"the residual resistivity, in µΩ·cm": 27.8, "the same from each cell alone, µΩ·cm": [30.4, 23.6, 29.5], "the same from η of 0.2 to 0.6 eV, µΩ·cm": 28.8, "the same for the perfect crystal, which should give zero, µΩ·cm": 0.7, "states at the Fermi level, per eV and atom": 0.33, "the perfect crystal's states there": 0.31}, "LDA": {"the residual resistivity, in µΩ·cm": 27.3, "the same from each cell alone, µΩ·cm": [29.8, 23.2, 28.9], "the same from η of 0.2 to 0.6 eV, µΩ·cm": 28.2, "the same for the perfect crystal, which should give zero, µΩ·cm": 0.7, "states at the Fermi level, per eV and atom": 0.33, "the perfect crystal's states there": 0.31}}, "the methods' range, as % of their mean": 9, "the resistivity over the number of defects for each 100 of all the sites, µΩ·cm": {"r²SCAN": 10, "PBEsol": 9.7, "LDA": 9.6}, "each element's rough share of the states at the Fermi level within the atoms' spheres, in r²SCAN, %": {"Cu": 54, "Al": 44, "Ar": 2}, "the relaxed cells, in PBEsol": {"density, g/cm³": 4.4, "the perfect crystal's density, g/cm³": 4.49, "swelling over the perfect crystal with as many sites, % by volume (unsure by 0.5 points or more)": 3.1, "the largest principal strain of any cell against the perfect crystal, at equal volumes, % (unsure by up to 2 points)": 0.8, "rms move of the atoms from their sites, Å": 0.21, "shortest and typical distance from an atom of the first element to the nearest of the second, Å": {"Ar–Ar": [2.88, 5.0], "Ar–Cu": [2.68, 2.87], "Ar–Al": [2.63, 2.85], "Cu–Cu": [2.38, 2.44], "Cu–Al": [2.4, 2.5], "Al–Al": [2.6, 2.71]}}, "the first cell": {"vectors, Å": [[-12.051, -6.02, 4.885], [-6.062, 12.096, -4.905], [-3.016, -9.064, -12.263]], "atoms, Å": [["Al", -16.04, -6.97, -7.4], ["Al", -15.99, -5.09, -9.82], ["Al", -17.12, -3.95, -7.26], ["Al", -14.08, 0.96, -12.28], ["Al", -13.03, -3.96, -9.78], ["Al", -13.1, -1.95, -12.23], ["Al", -14.13, -0.98, -9.78], ["Al", -5.06, -8.13, -9.84], ["Al", -9.99, -0.91, -12.23], ["Al", -10.08, 0.93, -14.73], ["Al", -11.06, 2.02, -12.27], ["Al", -14.14, -5.06, -7.32], ["Al", -13.05, -9.98, -4.97], ["Al", -13.03, -8.04, -7.37], ["Al", -14.13, -6.93, -4.94], ["Al", -11.1, -2.03, -9.79], ["Al", -10.02, -5.05, -9.86], ["Al", -11.13, -3.93, -7.33], ["Al", -8.07, 1.03, -12.17], ["Al", -7.01, -3.98, -9.94], ["Al", -6.86, -2.01, -12.2], ["Al", -8.11, -0.95, -9.92], ["Al", -7.86, -4.82, -7.36], ["Al", -13.03, 2.02, -9.79], ["Al", -6.95, -8.24, -7.35], ["Al", -8.06, -7.04, -4.77], ["Al", -5.06, -2.0, -9.91], ["Al", -4.09, -7.05, -7.37], ["Al", -4.0, -5.06, -9.84], ["Al", -11.12, -8.13, -4.89], ["Al", -15.98, -0.91, -7.35], ["Al", -16.09, 0.92, -9.83], ["Al", -17.11, 2.09, -7.48], ["Al", -14.1, 1.01, -7.35], ["Al", -13.02, -3.92, -4.89], ["Al", -13.01, -2.02, -7.34], ["Al", -14.09, -0.96, -4.92], ["Al", -11.13, 3.97, -9.8], ["Al", -10.09, -0.96, -7.35], ["Al", -10.04, 0.98, -9.85], ["Al", -11.15, 2.06, -7.38], ["Al", -2.21, -5.07, -7.41], ["Al", -7.01, 2.09, -9.8], ["Al", -7.1, 4.03, -12.2], ["Al", -8.04, 5.06, -9.79], ["Al", -11.08, -2.02, -4.9], ["Al", -10.01, -7.01, -2.54], ["Al", -10.0, -5.0, -4.79], ["Al", -11.11, -3.96, -2.42], ["Al", -8.13, 1.0, -7.41], ["Al", -7.04, -4.0, -4.74], ["Al", -7.43, -1.64, -7.37], ["Al", -8.1, -0.94, -4.81], ["Al", -17.1, -2.05, -4.91], ["Al", -3.93, -0.84, -7.41], ["Al", -16.05, -5.03, -4.9], ["Al", -5.06, 2.04, -7.35], ["Al", -5.11, -1.95, -4.76], ["Al", -10.06, 5.07, -7.41], ["Al", -3.91, -5.08, -4.86], ["Al", -5.12, -3.95, -2.42], ["Al", -14.05, -5.0, -2.47], ["Al", -13.02, -7.99, -2.58], ["Al", -2.11, -0.86, -4.9], ["Al", -10.72, -7.71, -0.01], ["Al", -16.0, -0.95, -2.47], ["Al", -15.99, 0.94, -4.95], ["Al", -17.09, 2.06, -2.4], ["Al", -8.11, -5.08, -2.43], ["Al", -13.07, 2.06, -4.95], ["Al", -13.05, 3.99, -7.34], ["Al", -14.09, 5.1, -4.93], ["Al", -14.12, 1.0, -2.48], ["Al", -13.04, -3.99, -0.02], ["Al", -13.02, -2.05, -2.47], ["Al", -14.1, -0.98, -0.02], ["Al", -11.16, 4.0, -5.03], ["Al", -10.04, -0.96, -2.43], ["Al", -10.06, 0.95, -4.92], ["Al", -11.17, 2.0, -2.46], ["Al", -8.15, 7.01, -7.39], ["Al", -7.05, 2.04, -5.03], ["Al", -6.98, 3.92, -7.42], ["Al", -8.25, 5.12, -5.27], ["Al", -11.13, -2.06, 0.0], ["Al", -16.02, 5.16, -2.41], ["Al", -10.0, -5.02, 0.0], ["Al", -11.11, -3.95, 2.42], ["Al", -8.17, 0.97, -2.45], ["Al", -7.0, -3.99, -0.01], ["Al", -7.02, -2.01, -2.42], ["Al", -8.1, -0.95, 0.03], ["Al", -5.04, 3.97, -5.03], ["Al", -3.99, -0.94, -2.39], ["Al", -4.01, 1.0, -4.96], ["Al", -4.76, 1.77, -2.42], ["Al", -2.04, 0.96, -2.45], ["Al", -6.99, 8.15, -4.97], ["Al", -0.98, -2.01, -2.35], ["Al", -2.04, -0.95, 0.04], ["Al", -14.1, 7.06, -2.47], ["Al", -13.03, 2.05, 0.0], ["Al", -13.08, 3.98, -2.52], ["Al", -17.13, -3.96, -12.4], ["Al", -5.07, -2.04, -0.01], ["Al", -10.44, 4.67, -2.45], ["Al", -10.11, 7.09, -4.98], ["Al", -11.1, 8.11, -2.48], ["Al", -14.15, -5.11, -12.16], ["Al", -13.08, -10.06, -9.85], ["Al", -10.05, 0.94, 0.03], ["Al", -14.13, -7.04, -9.82], ["Al", -7.02, 2.01, 0.07], ["Al", -11.29, -3.93, -11.99], ["Al", -17.11, 4.05, -0.12], ["Al", -3.83, 5.11, -2.48], ["Al", -15.89, 1.03, -0.11], ["Al", -8.05, -0.95, -14.75], ["Al", -11.14, -8.18, -9.82], ["Al", -16.03, -0.89, -12.34], ["Al", -10.0, -11.17, -9.85], ["Al", -11.06, -9.98, -7.39], ["Al", -8.06, -5.11, -12.2], ["Al", -6.98, -10.05, -9.84], ["Al", -3.95, 0.93, 0.06], ["Al", -8.08, -7.06, -9.94], ["Al", -17.07, -8.0, -9.83], ["Al", -3.97, -7.0, -12.26], ["Al", -13.02, -2.03, 2.43], ["Al", -5.03, -4.01, -12.29], ["Al", -14.13, -11.06, -7.41], ["Al", -19.44, -4.31, -9.83], ["Al", -19.11, -1.98, -12.38], ["Al", -14.16, -12.97, -4.94], ["Ar", -17.45, -2.33, -9.82], ["Ar", -9.7, -6.71, -7.34], ["Ar", -5.37, -3.6, -7.3], ["Ar", -18.77, 2.4, -4.97], ["Ar", -8.2, 6.43, -2.49], ["Ar", -6.82, 3.9, -2.47], ["Cu", -18.07, -5.96, -8.6], ["Cu", -6.03, 0.05, -11.03], ["Cu", -15.02, -3.04, -11.06], ["Cu", -14.99, -3.05, -8.54], ["Cu", -12.08, 0.05, -13.48], ["Cu", -12.08, 0.0, -11.03], ["Cu", -15.07, -9.01, -6.16], ["Cu", -15.0, -8.95, -3.74], ["Cu", -12.17, -5.98, -8.59], ["Cu", -12.14, -5.96, -6.1], ["Cu", -9.09, -3.02, -11.09], ["Cu", -9.05, -3.04, -8.61], ["Cu", -8.98, -9.21, -6.11], ["Cu", -15.08, 3.01, -8.62], ["Cu", -6.15, -6.17, -8.6], ["Cu", -6.14, -6.17, -6.1], ["Cu", -18.24, 0.16, -8.57], ["Cu", -18.04, -0.07, -6.19], ["Cu", -15.07, -2.98, -6.13], ["Cu", -15.07, -3.0, -3.7], ["Cu", -12.08, 0.0, -8.59], ["Cu", -12.07, 0.02, -6.13], ["Cu", -9.1, 3.07, -11.03], ["Cu", -9.08, 3.01, -8.62], ["Cu", -12.03, -5.98, -3.71], ["Cu", -12.06, -6.04, -1.25], ["Cu", -9.03, -3.04, -6.09], ["Cu", -9.07, -2.98, -3.62], ["Cu", -6.05, 0.0, -8.6], ["Cu", -6.04, -0.03, -6.14], ["Cu", -5.98, -6.03, -3.69], ["Cu", -12.11, 6.07, -6.16], ["Cu", -3.02, -2.89, -6.13], ["Cu", -3.13, -2.94, -3.65], ["Cu", -5.97, 5.95, -8.57], ["Cu", -6.07, 6.04, -6.16], ["Cu", -15.13, 3.03, -6.16], ["Cu", -15.11, 3.02, -3.71], ["Cu", -15.05, -3.0, -1.26], ["Cu", -3.03, 3.03, -3.69], ["Cu", -12.09, 0.01, -3.68], ["Cu", -12.08, -0.01, -1.24], ["Cu", -9.1, 2.98, -6.19], ["Cu", -9.19, 2.98, -3.76], ["Cu", -12.07, -6.04, 1.22], ["Cu", -12.07, -5.98, 3.66], ["Cu", -9.05, -3.0, -1.2], ["Cu", -9.05, -3.02, 1.22], ["Cu", -6.09, 0.11, -3.66], ["Cu", -6.07, 0.02, -1.21], ["Cu", -9.08, 9.09, -6.14], ["Cu", -9.09, 9.11, -3.71], ["Cu", -15.04, 3.06, -1.27], ["Cu", -18.07, -5.96, -11.07], ["Cu", -12.08, 6.06, -3.7], ["Cu", -12.06, 6.08, -1.23], ["Cu", -12.09, -0.01, 1.2], ["Cu", -15.07, -9.03, -8.61], ["Cu", -9.18, 2.96, -1.16], ["Cu", -12.08, -6.1, -10.98], ["Cu", -5.72, 6.15, -3.81], ["Cu", -8.72, -2.9, -13.44], ["Cu", -12.05, -12.04, -8.6], ["Cu", -12.11, -11.95, -6.19], ["Cu", -9.06, -9.1, -11.03], ["Cu", -9.0, -9.19, -8.62], ["Cu", -3.01, 3.03, -1.22], ["Cu", -6.0, -6.05, -11.03], ["Cu", -9.05, 3.05, -15.94], ["Cu", -9.07, 3.05, -13.49]]}, "notes_on_the_results": {"doubts": ["In the relaxation up to 14 of a cell's atoms on sites moved by over 0.6 Å, so many of its defects may have changed their form, and the name says only how they began."]}, "run_times": ["relaxations with the learned potential PET-MAD, and not DFT, 4 runs (210 atoms): 24 to 67 s each on 4 vCPUs (AMD EPYC, Intel Xeon).", "PBEsol relaxation, in VASP, 7 runs (210 atoms): 405 to 6,141 s each on 32 vCPUs (AMD EPYC, Intel Xeon).", "r²SCAN single point with optical matrix elements, in VASP, 6 runs (210 atoms): 1,344 to 3,285 s each on 32 vCPUs (AMD EPYC, Intel Xeon).", "PBEsol single point with optical matrix elements, in VASP, 6 runs (210 atoms): 1,300 to 2,366 s each on 32 vCPUs (AMD EPYC, Intel Xeon).", "LDA single point with optical matrix elements, in VASP, 6 runs (210 atoms): 1,027 to 2,333 s each on 32 vCPUs (AMD EPYC)."]}